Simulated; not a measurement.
{"formula": "C26H28CoN4O12", "space_group": "P-1", "property": "band gap and magnetic moments under pressure", "method": {"name": "r²SCAN+rVV10, from cells of slightly less and more volume with the shape and atoms relaxed, at 0 K", "program": "dft", "known_error": "In our tests of r²SCAN on nine mostly stiff crystals without moments, the gap's dE/d ln V was on average 1.0 eV from the measured one and its dE/dP 7 meV per GPa, though a soft crystal's error per GPa can be many times that, and those tests say nothing of a magnet's slopes."}, "notes": ["Its molecules, chains or layers are only weakly bound to one another, so the modulus, and any slope per GPa, is rough.", "The remaining notes are on the crystal's structure and ground state.", "Without a U, the gap in r²SCAN+rVV10 of a compound with moments on an open d shell can be several times too narrow.", "r²SCAN+rVV10 can choose the wrong magnetic order, or give one to a crystal that really has none."], "caution": "Some of these results are doubtful; see the notes after them.", "structure": {"cell": {"a": 6.313, "b": 9.459, "c": 11.977, "alpha": 76.34, "beta": 76.3, "gamma": 89.76}, "sites": [["N", "2i", 0.1058, 0.2177, 0.9559], ["N", "2i", 0.2616, 0.4203, 0.966], ["H", "2i", -0.0048, 0.4802, 0.4076], ["H", "2i", 0.0706, 0.8847, 0.288], ["H", "2i", 0.0944, 0.945, 0.6406], ["H", "2i", 0.127, 0.2785, 0.769], ["H", "2i", 0.1531, 0.2456, 0.1204], ["H", "2i", 0.1912, 0.7196, 0.3409], ["H", "2i", 0.323, 0.5334, 0.7821], ["H", "2i", 0.348, 0.9973, 0.0973], ["H", "2i", 0.3077, 0.4976, 0.1071], ["H", "2i", 0.3536, 0.8862, 0.2856], ["H", "2i", 0.3579, 0.9005, 0.0047], ["H", "2i", 0.331, 0.2497, 0.2739], ["H", "2i", 0.3585, 0.6292, 0.97], ["H", "2i", 0.4925, 0.7085, 0.4113], ["Co", "1a", 0, 0, 0], ["C", "2i", 0.1607, 0.3092, 0.8443], ["C", "2i", 0.1686, 0.2877, 0.0268], ["C", "2i", 0.1921, 0.8369, 0.3342], ["C", "2i", 0.2248, 0.3756, 0.4613], ["C", "2i", 0.2367, 0.8831, 0.6202], ["C", "2i", 0.2582, 0.4356, 0.849], ["C", "2i", 0.2779, 0.8337, 0.5164], ["C", "2i", 0.3314, 0.9044, 0.808], ["C", "2i", 0.3777, 0.854, 0.6951], ["C", "2i", 0.3785, 0.516, 0.012], ["C", "2i", 0.4042, 0.2797, 0.4337], ["C", "2i", 0.4404, 0.227, 0.3322], ["C", "2i", 0.4577, 0.7515, 0.4893], ["O", "2i", 0.1155, 0.4161, 0.3794], ["O", "2i", 0.1601, 0.971, 0.8325], ["O", "2i", 0.134, 0.868, 0.4481], ["O", "2i", 0.1866, 0.4173, 0.5541], ["O", "2i", 0.2635, 0.9274, 0.0747], ["O", "2i", 0.4667, 0.8735, 0.8722]], "relaxed_in": "r²SCAN+rVV10", "starting_structure": "a measured one from the Crystallography Open Database"}, "values": {"gap_slope_with_pressure_meV_per_GPa": null, "gap_slope_with_log_volume_eV": null, "least_direct_gap_slope_with_log_volume_eV": null, "log_moment_slope_with_log_volume": null, "hydrostatic_bulk_modulus_GPa": 15.1}, "ground_state": {"method": "r²SCAN+rVV10", "program": "dft", "energy_above_hull_meV_per_atom": 190, "band_gap_eV": 1.77, "magnetic_order": "ferromagnetic", "kind_of_order_is_decided_in_this_method": false}, "notes_on_the_results": {"notes": ["With 2% less and more volume (steps of 0.02 in ln V), and the shape and atoms relaxed, in the same magnetic order, the pressure changes by +0.32 and −0.29 GPa, which is a bulk modulus of 15.1 GPa. Each 1% of volume changes a by 0.50%, b by −0.10% and c by 0.24%, and the angles too.", "The r²SCAN+rVV10 gap changes by −36 meV when squeezed and by +20 meV when stretched. Those make no single slope. The squeezed side alone gives a dE/d ln V of 1.78 eV and the stretched side 0.99, and neither counts as a result.", "The least direct gap changes by −28 meV when squeezed and by +14 meV when stretched. Those make no single slope. The squeezed side alone gives a dE/d ln V of 1.42 eV and the stretched side 0.68, and neither counts as a result.", "The moments are too weak for a slope, at 0.044 μB per atom. From the squeezed cell to the stretched one, the integral of the spin density's size is 0.044, 0.044 and 0.044 μB per atom.", "The remaining notes are on the crystal's structure and ground state.", "Its volume ends 6% smaller than in the measured structure from which it began. The calculation leaves out thermal and zero-point expansion.", "The magnetic order is undecided, since the lowest states are too close to rank with confidence."]}, "run_times": {"this_property": ["r²SCAN+rVV10 relaxation in a fixed cell, 11 runs (71 atoms, 60 k-points, spin-polarised): from 1.8 min (1 step) to 6.7 min (10 steps) on 16 vCPUs (AMD EPYC), summing to 50 min.", "r²SCAN+rVV10 single point with band energies, 3 runs (71 atoms, 60 k-points, bands at 51 k-points, spin-polarised): 90 to 94 s each on 16 vCPUs (AMD EPYC), summing to 4.6 min.", "Together these used 15 vCPU-hours."]}}